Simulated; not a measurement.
{"formula": "SnGe4Te4Se", "space_group": "R3m", "property": "electric field gradients and quadrupole couplings", "method": {"name": "r²SCAN+rVV10", "program": "dft", "known_error": "In our tests on 74 crystals, 83 quadrupole couplings of various elements lay typically 10% from the measured ones, and within 25% four times in five, though small ones can be far off."}, "notes": ["The gradients are for atoms at rest. Vzz is the tensor's principal value of largest size. A coupling is the size of eQVzz/h, for the isotope's tabulated quadrupole moment Q (Stone, IAEA, INDC(NDS)-0833, 2021). A site's number counts its element's sites in the structure's order.", "Spin–orbit coupling is left out, which can move the gradients at and beside Sn and Te. In our tests it moved some heavy elements' by next to nothing, and Bi's in Bi₂Se₃ by over half.", "The remaining notes are on the crystal's structure and ground state.", "Without spin–orbit coupling, a narrow gap in r²SCAN+rVV10 of a compound of Sb, Te, Hg or Tl can be too wide as well as too narrow."], "values": {"sites": {"Sn": {"Vzz_1e21_V_per_m2": -3.88, "asymmetry": 0.0}, "Ge1": {"Vzz_1e21_V_per_m2": -1.43, "asymmetry": 0.0, "Vzz_axis": "along c", "isotope": "73Ge", "quadrupole_coupling_size_MHz": 6.76, "highest_NQR_line_MHz": 1.13}, "Ge2": {"Vzz_1e21_V_per_m2": -1.26, "asymmetry": 0.0, "Vzz_axis": "along c", "isotope": "73Ge", "quadrupole_coupling_size_MHz": 5.97, "highest_NQR_line_MHz": 0.995}, "Ge3": {"Vzz_1e21_V_per_m2": -1.48, "asymmetry": 0.0, "Vzz_axis": "along c", "isotope": "73Ge", "quadrupole_coupling_size_MHz": 7.03, "highest_NQR_line_MHz": 1.17}, "Ge4": {"Vzz_1e21_V_per_m2": -1.42, "asymmetry": 0.0, "Vzz_axis": "along c", "isotope": "73Ge", "quadrupole_coupling_size_MHz": 6.73, "highest_NQR_line_MHz": 1.12}, "Te1": {"Vzz_1e21_V_per_m2": -4.59, "asymmetry": 0.0}, "Te2": {"Vzz_1e21_V_per_m2": -3.31, "asymmetry": 0.0}, "Te3": {"Vzz_1e21_V_per_m2": -4.61, "asymmetry": 0.0}, "Te4": {"Vzz_1e21_V_per_m2": -4.7, "asymmetry": 0.0}, "Se": {"Vzz_1e21_V_per_m2": -4.0, "asymmetry": 0.0}}}, "structure": {"cell": {"a": 4.179, "c": 54.037}, "sites": [["Sn", "3a", 0, 0, 0], ["Ge", "3a", 0, 0, 0.1965], ["Ge", "3a", 0, 0, 0.3971], ["Ge", "3a", 0, 0, 0.5959], ["Ge", "3a", 0, 0, 0.7969], ["Te", "3a", 0, 0, 0.0909], ["Te", "3a", 0, 0, 0.2897], ["Te", "3a", 0, 0, 0.4907], ["Te", "3a", 0, 0, 0.8902], ["Se", "3a", 0, 0, 0.6934]], "relaxed_in": "r²SCAN+rVV10", "starting_structure": "a calculated one from the Materials Project"}, "ground_state": {"method": "r²SCAN+rVV10", "program": "dft", "energy_above_hull_meV_per_atom": 33, "magnetic_order": "none"}, "notes_on_the_results": {"notes": ["By Löwdin's projections, Ge1's p orbital along the axis of Vzz holds 0.78 electrons, and the two across it 0.73 each on average; Ge3's p orbital along the axis of Vzz holds 0.78 electrons, and the two across it 0.72 each on average; Ge4's p orbital along the axis of Vzz holds 0.77 electrons, and the two across it 0.72 each on average. These counts move charge from anions to cations, so they compare only between sites with like neighbours, and to about 0.03 electron. In our tests an imbalance of under 0.2 electron followed the gradient poorly."]}, "run_times": {"this_property": ["r²SCAN+rVV10 single point with electric field gradients (10 atoms, 169 k-points): 32 s on 4 vCPUs (AMD EPYC).", "r²SCAN+rVV10 single point (10 atoms, 169 k-points): 44 s on 4 vCPUs (AMD EPYC).", "Together these used 5.1 vCPU-minutes."]}}